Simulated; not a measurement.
{"material": "amorphous SiO₂/largely crystalline HfO₂ with an oxide layer of 75% Ba and 25% Ag", "family": "dipole layers between amorphous silica and largely crystalline hafnia", "design": {"dopant": "Ba", "codopant": "Ag", "share": 25}, "added_cations_1e14_per_cm2": {"Ag": 1.81, "Ba": 5.44}, "method": "Learned potentials made this structure. NEP89 quenched the two films, and PET-MAD relaxed them, and then, with every mass set to 25 u, melted the middle of the stack at 5000 K, held it at 3200 K for 4.5 ps, cooled it to 1400 K in 9 ps and then to 100 K, and relaxed it. r²SCAN at 500 eV (PAW, Γ point, dipole correction) then relaxed it for up to 12 steps, towards 0.12 eV/Å. Atoms tagged 0 stayed where the potentials put them, and those tagged 2 moved as one body. The undoped stacks' and crystalline oxides' values were calculated beforehand in the DFT code, with the same PAW files. A threshold shift is the vacuum step of a blank, which is the same stack with a layer of HfO₂, less this stack's.", "check_against_measurements": "This method missed its check: for six elements, differences between mean shifts were 0.32 V off, where 0.25 was allowed and predicting no change gives 0.44. That supports a large change's direction, and not its size. The other quantities are unchecked. No measured shift was compared for Ag. No measured shift was compared for Ba.", "limits": "There is no silicon channel, gate metal or fixed charge, and the layer was put at the interface by hand. The potentials have no explicit long-range electrostatics. PET-MAD's energies favour large dipoles more than r²SCAN's do, so it probably exaggerates differences between layers. The slab's free faces can set its gap. The melt's height is fixed by an assumed volume for each oxide, which the added thickness mostly repeats.", "note": "This is one small glass. Its step scatters from glass to glass by 0.6 to 1.2 V, depending on the layer, so only the mean of many is a prediction. A state's shares are as the DFT code divides it among the atoms, and another division would give other shares.", "zero_of_the_shifts": "The blank only adds HfO₂ to HfO₂, which should shift nothing, yet its vacuum step lies 0.26 ± 0.05 V from that of the stack with no layer, for an unknown cause. So the zero of these shifts is unsure by about that much, and those from the blank were mostly more negative than the measured ones.", "threshold_shift_of_all_cells_V": {"mean": -1.365, "standard_error": 0.095, "cells": 126, "mean_from_the_stack_with_no_layer": -1.102}, "r2SCAN": {"vacuum_step_hafnia_less_silica_eV": -0.169, "slab_gap_eV": 3.211, "highest_filled_state_shares": {"Si": 0.0, "O": 0.95, "Hf": 0.04, "Ag": 0.0, "Ba": 0.0}, "lowest_empty_state_shares": {"Si": 0.06, "O": 0.49, "Hf": 0.02, "Ag": 0.32, "Ba": 0.11}, "threshold_shift_V": -1.457, "largest_force_left_eV_per_angstrom": 0.073, "dopants": {"Ag": {"effective_coordination_number": 2.37, "oxygen_bond_angstrom": 2.17, "share_of_its_oxygens_on_Si": 0.8, "share_of_its_oxygens_on_Hf": 0.2}, "Ba": {"effective_coordination_number": 4.54, "oxygen_bond_angstrom": 2.616, "share_of_its_oxygens_on_Si": 0.5, "share_of_its_oxygens_on_Hf": 0.61}}, "Si_O_Si_bridges": 43, "oxygens_on_one_Si": 10, "O_O_bonds": 0}, "structure_from_the_learned_potentials": {"cell_angstrom": [10.5, 10.5, 29.0], "elements": "Si Si O O Si O O Si O Si Si Si O O O O Si Si O O O O Si O O O O O Si O Si O O O O O Si O Si O Si O O O O O O O O O Si O Si Si Si Si O Si O O O O O Si Si O O O O O O Si O O O O O O Hf O O O O O Hf O O Hf O Hf O O Hf O O O Hf Hf O Hf Hf O O Hf O O O O Hf Hf O Hf Hf Hf O O O O Hf O O O O O O O Hf O Hf Hf O O Hf O O O O Hf Hf Hf O Hf O O O Ag O O Ba Ag O Ba Ba O O O Ba Ba Ba", "tags": "100111101110010111010010101001011010100111000111111010001110000100111010112212212112222221111121121222211212222121211112221111112122212121211122111111111111111", "positions_angstrom": [[5.491, 6.176, 16.481], [10.06, 7.42, 6.112], [2.42, 7.739, 7.251], [3.678, 8.016, 9.529], [0.768, 9.971, 13.563], [0.699, 3.463, 9.315], [6.161, 5.485, 10.018], [6.4, 3.985, 6.659], [5.454, 10.23, 10.309], [2.468, 1.417, 11.853], [8.234, 2.242, 11.403], [7.18, 6.887, 5.806], [9.618, 8.591, 7.164], [4.06, 1.109, 12.132], [2.889, 2.609, 8.175], [0.726, 9.331, 9.544], [0.531, 3.449, 10.92], [7.432, 4.631, 9.452], [6.654, 5.325, 5.716], [9.831, 7.477, 10.67], [2.307, 5.9, 5.455], [6.117, 7.909, 5.076], [4.882, 5.008, 10.96], [0.992, 3.598, 6.649], [3.998, 4.205, 9.86], [8.722, 7.001, 5.247], [8.364, 6.164, 12.331], [6.251, 1.048, 8.223], [8.091, 9.01, 7.529], [5.161, 4.206, 12.284], [3.432, 8.661, 8.101], [2.093, 0.778, 10.42], [1.734, 0.753, 13.152], [0.709, 1.144, 8.096], [7.528, 3.381, 10.48], [4.889, 4.062, 7.228], [9.377, 5.993, 11.091], [2.571, 5.163, 7.929], [4.986, 8.916, 5.701], [1.783, 7.559, 11.325], [1.562, 0.118, 9.035], [0.147, 9.454, 12.148], [0.806, 8.001, 5.208], [0.138, 6.085, 6.873], [6.625, 2.439, 6.078], [6.046, 9.789, 12.865], [7.748, 0.896, 10.637], [0.115, 4.943, 11.484], [9.864, 2.389, 11.285], [8.775, 5.473, 9.688], [3.369, 7.726, 11.058], [2.778, 10.134, 8.094], [0.513, 8.5, 10.909], [1.266, 2.675, 7.984], [3.678, 4.028, 8.295], [6.469, 0.862, 6.598], [4.109, 6.379, 11.5], [4.888, 10.203, 11.83], [7.876, 2.293, 12.965], [7.447, 4.266, 7.858], [7.717, 10.283, 6.542], [4.834, 8.659, 7.307], [3.55, 8.438, 5.014], [6.792, 0.21, 9.53], [1.484, 5.181, 6.704], [7.299, 7.582, 7.292], [1.883, 2.96, 11.76], [7.717, 9.467, 9.029], [10.073, 0.04, 14.473], [5.354, 0.035, 5.673], [3.779, 9.009, 11.947], [2.321, 7.546, 5.636], [2.671, 2.767, 18.403], [5.163, 4.472, 20.078], [3.679, 4.413, 23.935], [6.124, 7.907, 23.983], [7.836, 0.9, 20.25], [6.444, 6.155, 22.171], [7.561, 0.907, 22.45], [0.08, 6.296, 18.242], [3.723, 6.152, 21.974], [0.137, 9.604, 18.249], [2.566, 6.26, 18.354], [8.978, 9.655, 21.974], [7.562, 4.406, 22.457], [8.932, 7.908, 23.931], [3.678, 0.908, 23.926], [2.313, 7.904, 22.452], [6.12, 0.903, 23.975], [1.316, 4.503, 18.377], [7.858, 2.654, 18.248], [7.836, 9.683, 18.247], [9.168, 9.719, 19.828], [7.759, 6.171, 18.442], [8.926, 0.909, 23.927], [1.566, 8.784, 14.363], [1.277, 7.886, 18.829], [10.226, 6.155, 23.56], [10.332, 7.935, 20.2], [2.313, 4.406, 22.457], [4.978, 9.653, 23.554], [6.443, 2.657, 22.168], [1.198, 9.656, 22.172], [6.634, 4.375, 18.605], [2.662, 9.501, 18.368], [6.123, 4.402, 23.986], [1.972, 0.966, 16.535], [8.972, 2.66, 21.974], [4.975, 6.154, 23.562], [2.31, 0.907, 22.455], [3.722, 2.663, 21.976], [9.22, 6.149, 19.835], [7.564, 7.905, 22.456], [4.008, 2.72, 19.895], [1.194, 6.155, 22.165], [10.378, 0.897, 19.99], [5.108, 0.928, 19.947], [7.829, 7.982, 20.281], [9.242, 2.613, 19.769], [8.93, 4.413, 23.932], [3.726, 9.653, 21.97], [1.193, 2.656, 22.165], [2.611, 0.892, 20.262], [4.27, 6.136, 15.436], [2.582, 4.466, 20.281], [10.336, 4.391, 19.875], [1.442, 0.939, 18.528], [5.32, 9.602, 18.264], [10.225, 9.655, 23.561], [3.926, 6.132, 19.863], [0.874, 7.903, 23.982], [0.869, 0.907, 23.984], [4.975, 2.656, 23.561], [5.123, 7.846, 20.015], [0.873, 4.403, 23.982], [7.852, 4.354, 20.289], [3.682, 7.906, 23.925], [4.02, 9.645, 19.873], [10.224, 2.656, 23.559], [6.612, 7.978, 18.578], [5.903, 0.922, 16.396], [6.471, 0.928, 18.371], [6.449, 9.654, 22.163], [8.972, 6.157, 21.974], [5.184, 6.086, 18.122], [7.204, 8.004, 12.296], [5.329, 2.774, 18.268], [2.596, 7.885, 20.379], [0.159, 2.376, 15.576], [0.525, 9.2, 16.243], [6.247, 7.626, 16.452], [2.042, 6.128, 14.434], [7.54, 0.212, 14.617], [1.512, 4.402, 16.318], [0.139, 2.577, 18.118], [6.349, 4.772, 16.381], [3.979, 2.887, 16.175], [6.967, 4.586, 13.774], [4.013, 9.494, 16.08]]}, "structure_after_r2SCAN": {"cell_angstrom": [10.5, 10.5, 29.0], "elements": "Si Si O O Si O O Si O Si Si Si O O O O Si Si O O O O Si O O O O O Si O Si O O O O O Si O Si O Si O O O O O O O O O Si O Si Si Si Si O Si O O O O O Si Si O O O O O O Si O O O O O O Hf O O O O O Hf O O Hf O Hf O O Hf O O O Hf Hf O Hf Hf O O Hf O O O O Hf Hf O Hf Hf Hf O O O O Hf O O O O O O O Hf O Hf Hf O O Hf O O O O Hf Hf Hf O Hf O O O Ag O O Ba Ag O Ba Ba O O O Ba Ba Ba", "tags": "100111101110010111010010101001011010100111000111111010001110000100111010112212212112222221111121121222211212222121211112221111112122212121211122111111111111111", "positions_angstrom": [[5.574, 6.893, 16.045], [10.06, 7.42, 6.112], [2.42, 7.739, 7.251], [3.696, 8.01, 9.513], [0.718, 10.231, 13.402], [0.671, 3.506, 9.264], [6.168, 5.474, 10.044], [6.4, 3.985, 6.659], [5.49, 10.224, 10.3], [2.526, 1.523, 11.74], [8.304, 2.218, 11.379], [7.18, 6.887, 5.806], [9.618, 8.591, 7.164], [4.1, 1.172, 12.034], [2.889, 2.609, 8.175], [0.725, 9.315, 9.469], [0.54, 3.499, 10.871], [7.445, 4.646, 9.458], [6.654, 5.325, 5.716], [9.825, 7.52, 10.71], [2.307, 5.9, 5.455], [6.117, 7.909, 5.076], [4.872, 5.023, 10.973], [0.992, 3.598, 6.649], [4.02, 4.208, 9.848], [8.722, 7.001, 5.247], [8.319, 6.179, 12.305], [6.251, 1.048, 8.223], [8.091, 9.01, 7.529], [5.112, 4.241, 12.315], [3.432, 8.661, 8.101], [2.101, 0.798, 10.369], [1.768, 0.939, 13.042], [0.709, 1.144, 8.096], [7.612, 3.408, 10.489], [4.889, 4.062, 7.228], [9.342, 6.033, 11.074], [2.571, 5.163, 7.929], [4.986, 8.916, 5.701], [1.78, 7.643, 11.316], [1.557, 0.116, 9.015], [0.138, 9.631, 12.007], [0.806, 8.001, 5.208], [0.138, 6.085, 6.873], [6.625, 2.439, 6.078], [6.027, 9.855, 12.895], [7.813, 0.915, 10.554], [0.077, 4.969, 11.456], [9.937, 2.385, 11.255], [8.761, 5.542, 9.65], [3.373, 7.769, 11.043], [2.778, 10.134, 8.094], [0.497, 8.561, 10.873], [1.266, 2.675, 7.984], [3.678, 4.028, 8.295], [6.469, 0.862, 6.598], [4.071, 6.396, 11.47], [4.917, 10.245, 11.816], [7.948, 2.23, 12.924], [7.447, 4.266, 7.858], [7.717, 10.283, 6.542], [4.834, 8.659, 7.307], [3.55, 8.438, 5.014], [6.815, 0.207, 9.519], [1.484, 5.181, 6.704], [7.299, 7.582, 7.292], [1.954, 3.067, 11.618], [7.718, 9.45, 9.022], [10.034, 0.355, 14.269], [5.354, 0.035, 5.673], [3.795, 9.053, 11.916], [2.321, 7.546, 5.636], [2.684, 3.388, 17.983], [5.196, 5.156, 19.622], [3.726, 5.072, 23.498], [6.171, 8.566, 23.546], [7.861, 1.552, 19.793], [6.491, 6.814, 21.734], [7.608, 1.566, 22.014], [0.106, 6.918, 17.808], [3.77, 6.811, 21.537], [0.156, 10.266, 17.891], [2.593, 6.875, 17.918], [9.025, 10.314, 21.537], [7.609, 5.066, 22.02], [8.979, 8.567, 23.494], [3.725, 1.567, 23.489], [2.36, 8.564, 22.015], [6.166, 1.562, 23.538], [1.343, 5.104, 17.963], [7.871, 3.326, 17.808], [7.878, 10.348, 17.757], [9.191, 10.372, 19.404], [7.794, 6.823, 18.021], [8.973, 1.568, 23.49], [1.514, 9.06, 14.209], [1.307, 8.503, 18.429], [10.273, 6.814, 23.123], [10.359, 8.56, 19.779], [2.36, 5.066, 22.02], [5.024, 10.312, 23.117], [6.49, 3.316, 21.731], [1.245, 10.315, 21.736], [6.663, 5.034, 18.178], [2.674, 10.133, 17.954], [6.17, 5.061, 23.549], [2.007, 1.556, 16.124], [9.018, 3.32, 21.537], [5.022, 6.813, 23.125], [2.356, 1.566, 22.018], [3.769, 3.322, 21.539], [9.257, 6.78, 19.401], [7.611, 8.564, 22.019], [4.032, 3.382, 19.466], [1.241, 6.814, 21.728], [10.411, 1.548, 19.599], [5.13, 1.584, 19.512], [7.861, 8.662, 19.835], [9.266, 3.252, 19.336], [8.977, 5.072, 23.495], [3.773, 10.312, 21.533], [1.24, 3.315, 21.728], [2.649, 1.542, 19.831], [4.321, 6.935, 15.059], [2.624, 5.111, 19.839], [10.374, 5.017, 19.439], [1.463, 1.57, 18.126], [5.344, 10.242, 17.824], [10.272, 10.314, 23.124], [3.964, 6.8, 19.428], [0.921, 8.562, 23.545], [0.916, 1.566, 23.547], [5.022, 3.315, 23.124], [5.165, 8.51, 19.628], [0.92, 5.062, 23.545], [7.892, 5.007, 19.851], [3.729, 8.565, 23.488], [4.051, 10.295, 19.442], [10.271, 3.315, 23.122], [6.634, 8.63, 18.183], [5.948, 1.586, 15.982], [6.48, 1.603, 17.955], [6.496, 10.313, 21.726], [9.019, 6.816, 21.537], [5.244, 6.87, 17.685], [7.113, 7.995, 12.427], [5.34, 3.438, 17.842], [2.642, 8.526, 19.943], [0.119, 2.832, 15.145], [0.374, 9.52, 15.988], [6.434, 8.29, 15.994], [2.097, 6.559, 14.138], [7.562, 0.042, 14.815], [1.532, 4.897, 15.911], [0.14, 3.177, 17.687], [6.354, 5.444, 15.995], [3.962, 3.461, 15.748], [7.065, 4.44, 13.728], [3.874, 10.103, 15.642]]}, "run_times": ["melt and quench of 2 cells with the learned potential PET-MAD, 64 runs (159 atoms): 2,078 to 5,082 s each on 4 vCPUs (AMD EPYC, Intel Xeon).", "r²SCAN relaxation, 126 runs (159 atoms): 127 to 819 s each on 16 vCPUs (AMD EPYC, Intel Xeon).", "HSE06 single point, 4 runs (159 atoms): 568 to 1,014 s each on 16 vCPUs (AMD EPYC, Intel Xeon)."]}